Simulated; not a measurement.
{"fragment": "Ti(CH3)Cl2", "formula": "TiCH3Cl2", "face": "Ti₅Si₃(0001)", "about": "Part of a network of reactions for the thermal atomic layer deposition of Ti5Si3 on itself. The slab was cut from the crystal at rev-vdW-DF2's lattice (a = 7.444, c = 5.105 Å), and is 7.7 Å thick, with its lowest 53% of atoms held and Si and Ti outermost. In rev-vdW-DF2 it had the lowest surface energy of 13 endings of 3 low-index faces that aren't polar, each in its smallest cell, at chemical potentials midway between those of the film's equilibria with its two neighbouring solids. It's a magnet in rev-vdW-DF2, with up to 0.3 μB on an atom, and the learned potentials that proposed its structures take no spin. In rev-vdW-DF2's tests of this slab with Cl, CO and an adatom, a finer k-mesh than the energies' moved an energy of adsorption by up to 0.005 eV (0.2%), and more held layers by 0.08 eV (3.8%), where the percentages are of those energies' mean size. The moments lie in the slab's held underside, and the calculated crystal has none. They vary by a few μB a cell with the method and the k-mesh, at little cost in energy. r²SCAN+rVV10 would make the clean slab a stronger magnet, and 10 meV an atom lower than without spin, but that state isn't used.", "method": "Plane-wave PAW DFT. rev-vdW-DF2 made the structures and vibrations, from starts that learned potentials proposed, and r²SCAN+rVV10, optB88-vdW and RPBE are single points on those structures. optB88-vdW is close kin to rev-vdW-DF2, so their agreement shows little, and RPBE has no dispersion, so it binds large fragments too weakly. A star marks what is adsorbed. Each fragment is alone in its cell on a clean face, where a film that grows is crowded and rough. Energies are electronic, with no zero-point energy unless they say so. The slab is Ti54Si36, with its lowest 48 atoms held, in a cell of 1.44 nm² by 25 Å, with a dipole correction. Its k-mesh is 2×2 shifted for structures and 3×3 shifted for energies, which are extrapolated from a Gaussian smearing of 0.2 eV. Each energy had a search for lower electronic states. rev-vdW-DF2's also tested for a magnet, and the other methods have spin only where it found one. Free molecules and solids were relaxed in rev-vdW-DF2 too, in cells and meshes of their own, and each method has one cutoff for them and the slab. Atoms count as bonded within 1.22 times the sum of their covalent radii plus 0.1 Å, and hollows of different stacking aren't told apart. Wavenumbers are with the slab held still, so by the reduced mass the stretch of a bond to one of its atoms is too low, by up to about half where that atom is much the lighter.", "search": "The learned potential PET-MAD relaxed 112 starts, which were made by docking it at random sites. It then tried 64 changes to the lowest. Another learned potential relaxed 144 more starts. DFT relaxed 2 of the proposed structures.", "known_errors": ["Against 9 binding energies of H, O and small molecules on Ru, Rh and Ir, derived from measurements, the mean absolute error was 0.33 eV (29% of the mean size) in rev-vdW-DF2, 0.49 (43%) in r²SCAN+rVV10, 0.33 (29%) in optB88-vdW and 0.29 (25%) in RPBE. In rev-vdW-DF2, all of them were too strong. RPBE's error is mostly that of NH₃ and two alkanes, which it binds too weakly or not at all. In rev-vdW-DF2, 7 differences between them of over 0.2 eV (0.61 on average) were 25% off, and 100% had the right sign. So rev-vdW-DF2 missed our pass mark (0.2 eV and 25%, with differences under 50% off and 85% right in sign). Trends between faces are barely tested. No measured case had a halogen, a precursor or a large ligand, or was on Mo or a compound.", "In all 26 whole reactions that were checked against tabulated enthalpies (of metal halides, carbonyls and RuO₄), all four methods put the way from the gaseous precursor to the film too far uphill, by a mean 1.6 to 1.9 eV a molecule (47% to 57% of the mean size). Their spread doesn't show this error, and how it's shared among the steps is unknown.", "A random 75 early fragments were searched again, about three times as hard and from another seed. In rev-vdW-DF2 that found a state over 0.1 eV lower (3% of a mean formation energy) in 6 of them, by at most 0.8 eV. The larger ones among them had had about 50 to 65 starts on PET-MAD, where later ones have 112."], "first_starts_that_became_something_else_on_PET-MAD": {"Ti(CH3)Cl* + Cl*": 6, "TiCl* + CH3* + Cl*": 1}, "formation_energy_eV": {"reaction": "Ti(solid) + CH4(g) + 2 HCl(g) → Ti(CH3)Cl2* + 1.5 H2(g)", "rev-vdW-DF2": -4.88, "r²SCAN+rVV10": -5.18, "optB88-vdW": -4.98, "RPBE": -3.6, "range": "1.58 eV, 34% of their mean size (0.30 eV without RPBE)", "signs": "agree"}, "in_rev-vdW-DF2": {"bonded": "Ti to 3 Si and 4 Ti; C to 1 Ti; Cl to 1 Ti (×2)", "bonds_to_the_slab_Å": {"Ti1–Ti(s)": [2.64, 2.98, 3.16, 3.16], "Ti1–Si(s)": [2.7, 2.77, 2.88], "C2–Ti(s)": [2.33], "Cl6–Ti(s)": [2.46], "Cl7–Ti(s)": [2.45]}, "own_bonds_Å": {"Ti1–C2": 2.21, "C2–H3": 1.1, "C2–H4": 1.11, "C2–H5": 1.12, "Ti1–Cl6": 2.43, "Ti1–Cl7": 2.45}, "bader_charge_e": -0.47, "bader_charges_e": {"Ti1": 1.39, "C2": -0.56, "H3": 0.03, "H4": 0.01, "H5": -0.01, "Cl6": -0.66, "Cl7": -0.67}, "work_function_eV": {"clean": 4.54, "with_it": 4.53}, "d_band_centre_of_the_bonded_atoms_when_clean_eV": 1.02, "moment_of_the_cell_μB": {"clean": 2.07, "with_it": 1.88}, "largest_move_of_a_slab_atom_Å": 0.27, "wavenumbers_cm-1": "74 82 101 111 121 159 177 181 191 268 276 297 394 558 601 1201 1314 1380 2748 2873 2976", "poses_and_their_eV_above_it_on_the_structures_mesh": [["Ti to 3 Si and 4 Ti; C to 1 Ti; Cl to 1 Ti (×2)", 0.0], ["Ti to 3 Ti; C to 1 Ti; Cl to 1 Ti (×2)", 0.67]], "structure_Å": "Ti1 0.00 0.00 1.39; C2 1.82 0.90 2.27; H3 1.48 1.84 2.74; H4 1.71 0.08 3.00; H5 2.93 1.00 2.16; Cl6 -0.44 -2.17 2.39; Cl7 -1.81 1.29 2.42; Ti(s) -0.08 -0.03 -1.25; Ti(s) -2.25 1.78 0.06; Ti(s) 2.48 0.94 0.04; Ti(s) -0.60 -2.78 0.01; Si(s) -2.25 -0.85 -0.19; Si(s) 0.23 2.27 -0.17; Si(s) 1.72 -1.46 -0.10"}, "doubts": ["Some of these results are doubtful; see the notes after them."], "notes_on_the_results": {"doubts": ["It has no spin in r²SCAN+rVV10, which would make the slab a stronger magnet. Its energy includes rev-vdW-DF2's change with spin less the clean slab's, of -0.03 eV.", "It had the program's warning on its electronic state: unconfirmed state."]}, "run_times": ["a search for a fragment's poses with the learned potential PET-MAD (97 atoms): 604 s on 16 vCPUs (AMD EPYC).", "relaxations with a learned potential, and not DFT (97 atoms): 33 s on one shared H100.", "rev-vdW-DF2 relaxation of a slab, 3 runs (90 to 97 atoms): 360 to 1,273 s each on 16 vCPUs (AMD EPYC, Intel Xeon).", "rev-vdW-DF2 single point on a slab, with a search for lower electronic states, 5 runs (90 to 97 atoms): 38 to 9,352 s each on 16 vCPUs (AMD EPYC, Intel Xeon).", "r²SCAN+rVV10 single point on a slab, with a search for lower electronic states, 2 runs (90 to 97 atoms): 231 to 334 s each on 16 vCPUs (AMD EPYC, Intel Xeon).", "optB88-vdW single point on a slab, with a search for lower electronic states, 2 runs (90 to 97 atoms): 889 to 1,752 s each on 16 vCPUs (AMD EPYC, Intel Xeon).", "RPBE single point on a slab, with a search for lower electronic states, 2 runs (90 to 97 atoms): 1,175 to 2,196 s each on 16 vCPUs (AMD EPYC, Intel Xeon).", "rev-vdW-DF2 force constants of an adsorbate by finite differences in the DFT code, 2 runs (97 atoms): 733 to 1,648 s each on 16 vCPUs (AMD EPYC, Intel Xeon)."]}